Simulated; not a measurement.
{"formula": "Ag6Br5Cl", "space_group": "P3m1", "property": "effective masses", "method": {"name": "r²SCAN+rVV10 without spin–orbit coupling or phonons, as the bare bands' conductivity masses, averaged over each edge's carriers at 300 K", "program": "The DFT code and BoltzTraP2 26.3.1", "known_error": "We have no test on bands as narrow as its holes', whose masses depend strongly on the functional, and whose real carriers often hop as small polarons, while in our tests the electrons' masses of 12 semiconductors were 8% off HSE06's."}, "notes": ["A carrier's mass is the harmonic mean over directions.", "The distance to the next band is the least at one k-point, among the states within 0.1 eV of the edge.", "Spin–orbit coupling splits a degenerate valence top, and can make the holes' density-of-states mass lighter.", "Values are capped at 50 mₑ. A heavier mass is only rough, and the interpolation's noise can make it far too light.", "The remaining notes are on the crystal's structure and ground state.", "r²SCAN+rVV10 puts Cu's and Ag's filled d levels too high, so such a compound's gap is typically 1 to 2 eV too narrow, and can close."], "caution": "The crystal's structure or ground state is in some doubt; see the notes after the results.", "structure": {"cell": {"a": 4.306, "c": 19.856}, "sites": [["Ag", "1a", 0, 0, 0], ["Ag", "1a", 0, 0, 0.3166], ["Ag", "1a", 0, 0, 0.6553], ["Ag", "1b", "1/3", "2/3", 0.5716], ["Ag", "1b", "1/3", "2/3", 0.9082], ["Ag", "1c", "2/3", "1/3", 0.2327], ["Br", "1a", 0, 0, 0.1768], ["Br", "1a", 0, 0, 0.5155], ["Br", "1a", 0, 0, 0.8567], ["Br", "1b", "1/3", "2/3", 0.7112], ["Br", "1c", "2/3", "1/3", 0.3723], ["Cl", "1b", "1/3", "2/3", 0.0417]], "relaxed_in": "r²SCAN+rVV10", "starting_structure": "a calculated one, made by putting other elements into a structure from the Materials Project or the Crystallography Open Database and relaxing it with the learned potential PET-OMat"}, "values": {"electron_mass_mₑ": 0.3, "electron_masses_by_direction_mₑ": {"in the ab plane": 0.32, "along c": 0.27}, "electron_density_of_states_mass_mₑ": 0.29, "effective_density_of_conduction_states_at_300_K_per_cm3": 4e+18, "conduction_bottom_at": "Γ", "distance_to_the_next_conduction_band_eV": 0.57, "hole_mass_mₑ": 3.4, "hole_masses_by_direction_mₑ": {"in the ab plane": 2.3, "along c": "over 50"}, "hole_density_of_states_mass_mₑ": 4.0, "effective_density_of_valence_states_at_300_K_per_cm3": 2e+20, "valence_top_at": "Γ", "distance_to_the_next_valence_band_eV": 0.0}, "ground_state": {"method": "r²SCAN+rVV10", "program": "dft", "energy_above_hull_meV_per_atom": 77, "magnetic_order": "none"}, "notes_on_the_results": {"notes": ["Holes, whose edge lies at Γ: 2.30 mₑ in the ab plane and 220 along c, with a harmonic mean of 3.44. Their density-of-states mass, with all bands and valleys, is 4.02 mₑ. Two bands meet at the edge, to within 5 meV.", "The remaining notes are on the crystal's structure and ground state.", "The crystal's relaxation moved far from the starting structure.", "Another structure of this formula, one from Alexandria in space group C2/m, lies 76 meV per atom below the crystal."]}, "run_times": {"this_property": ["r²SCAN+rVV10 single point with band energies, 3 runs (12 atoms, 36 k-points): from 16 s (bands at 1 k-point) to 34 s (bands at 27 k-points) on 4 vCPUs (Intel Xeon), summing to 80 s.", "r²SCAN+rVV10 single point with band energies, 4 runs (12 atoms, 36 k-points): from 9 s (bands at 75 k-points) to 23 s (bands at 320 k-points) on 16 vCPUs, summing to 63 s.", "BoltzTraP2, band interpolation and Boltzmann transport (12 atoms, 16 bands, 150 irreducible k-points): 20 s on 4 vCPUs (AMD EPYC).", "Together these used 23 vCPU-minutes."]}}